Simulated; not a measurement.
{"formula": "CaMnSi", "space_group": "P4/nmm", "property": "electronic permittivity and Born charges", "method": {"name": "HSE06 perturbation theory, with the ions held, on the structure from r²SCAN, in its magnetic order", "program": "dft", "known_error": "In our tests of HSE06 on 15 magnetic insulators, beside four in which it gave no value or didn't finish, the electronic permittivity was typically 6% from the measured one, and no crystal's mean error was much over 10%, except in two compounds of Eu, whose values were 20 and 51% too high."}, "notes": ["The indices and the reflectance, at normal incidence, hold well below the gap and above the vibrations, and the polarisability is by Clausius and Mossotti's relation. A single permittivity is a mean over directions, and the single index and the reflectance follow from the mean electronic permittivity. The principal indices are listed lowest first, and the birefringence is their spread.", "Tensors have x along a and y in the plane of a and b, and a Born tensor is that of the atom at its site's listed position, with a row for each direction of the field.", "The structure's stability wasn't tested in HSE06.", "The remaining notes are on the crystal's structure and ground state.", "r²SCAN can choose the wrong magnetic order, or give one to a crystal that really has none."], "caution": "Some of these results are doubtful; see the notes after them.", "structure": {"origin_choice": 2, "cell": {"a": 4.197, "c": 7.06}, "sites": [["Ca", "2c", 0.25, 0.25, 0.3326], ["Mn", "2a", 0.75, 0.25, 0], ["Si", "2c", 0.25, 0.25, 0.7908]], "relaxed_in": "r²SCAN", "starting_structure": "a measured one from the Crystallography Open Database"}, "values": {"electronic_permittivity": 15.7, "refractive_index": 3.96, "principal_refractive_indices": [3.562, 4.152, 4.152], "birefringence": 0.59, "reflectance_below_the_gap": 0.357, "electronic_polarisability_Å3_per_formula_unit": 12.3, "electronic_permittivity_tensor": [[17.2, 0, 0], [0, 17.2, 0], [0, 0, 12.7]], "born_charges_e": [{"site": "Ca", "mean": 2.49, "tensor": [[2.44, 0, 0], [0, 2.44, 0], [0, 0, 2.58]]}, {"site": "Mn", "mean": 0.63, "tensor": [[0.91, 0, 0], [0, 0.91, 0], [0, 0, 0.08]]}, {"site": "Si", "mean": -3.11, "tensor": [[-3.34, 0, 0], [0, -3.34, 0], [0, 0, -2.66]]}]}, "ground_state": {"method": "r²SCAN", "program": "dft", "energy_above_hull_meV_per_atom": 0, "magnetic_order": "antiferromagnetic"}, "notes_on_the_results": {"notes": ["Where the gap without exact exchange is narrow or closed, as it is here, HSE06's electronic permittivity can be far off.", "The remaining notes are on the crystal's structure and ground state.", "Calculated moments can open a gap as narrow as this crystal's in one that is really a metal, as r²SCAN's do in TaSe₂, though a real gap may also be wider."]}, "run_times": {"this_property": ["HSE06 single point (12 atoms, 32 k-points, spin-polarised): 18 s on 16 vCPUs (AMD EPYC).", "HSE06 DFPT permittivity and Born charges with their ground state (12 atoms, 32 k-points, 1,944-point k-mesh for the field's response in a reduced basis, 9-point k-mesh for the exact exchange in that response, spin-polarised): 70 min on 32 vCPUs (Intel Xeon).", "Together these used 37 vCPU-hours."]}}